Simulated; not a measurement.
{"subject": "3C-SiC with Se on 3.12% of the C sites (1.5×10²¹ cm⁻³)", "series": ["Dopants on 3.12% of the C sites of 3C-SiC (1.5×10²¹ cm⁻³)", "Se on C in 3C-SiC"], "host": {"name": "3C-SiC", "space_group": "F-43m", "conventional_vectors_ang": {"a": [4.357, 0.0, 0.0], "b": [0.0, 0.0, 4.357], "c": [0.0, -4.357, 0.0]}, "about": "Its lattice was relaxed beforehand in our DFT code, with r²SCAN.", "conduction_edge_at": "X", "valence_edge_at": "Γ"}, "cell": {"about": "One neutral dopant in a periodic cell with the undoped lattice, so the dopants form an ordered array, all of them substitutional, with no pairs, clusters or compensating defects. It doesn't show whether so much can be dissolved, or how much of it would be active in a real sample. In particular, one neutral dopant can't form a negative DX centre by taking another's electron.", "formula": "Si32C31Se", "nearest_dopants_apart_ang": 8.7, "vectors_ang": [[8.713, 0.0, 0.0], [0.0, 8.713, 0.0], [0.0, 0.0, 8.713]]}, "structure": {"method": "r²SCAN in VASP 6.6.1 (our patched build), on a k-mesh of 3×3×3, through Γ, with our own optimiser. PBEsol first relaxed 6 starts with no symmetry in a cell of 64 atoms: the dopant on its site, with its neighbours moved out or in, with a bond broken in either of two ways, and shaken. r²SCAN then relaxed the lowest few there, each with the symmetry that it nearly had, and the best once more with no symmetry and a bond stretched. A form with less symmetry is taken only if it's lower by about 0.03 eV. In r²SCAN, a dopant whose valence differs from the replaced atom's began with a moment, and unless one is given lost it, or was lower without it. A hybrid's own relaxation, which wasn't run, might trap a carrier that this leaves free. On a k-mesh of 6×6×6, shifted off Γ, the best form's forces were large, so it was relaxed again there.", "known_error": "The search can miss a lower form for a dopant with two or more spare electrons. ", "site": "C site, beside 4 Si", "point_group": "-43m", "keeps_the_site's_symmetry": true, "dopant's_move_ang": 0.0, "bonds_ang": ["Si 2.253", "Si 2.253", "Si 2.253", "Si 2.253"], "the_replaced_atom's_bonds_ang": ["Si 1.887", "Si 1.887", "Si 1.887", "Si 1.887"], "atoms_near_the_dopant_ang": ["Se 0.000 0.000 0.000", "Si -1.301 1.301 1.301", "Si -1.301 -1.301 -1.301", "Si 1.301 1.301 -1.301", "Si 1.301 -1.301 1.301", "C 0.007 2.212 2.212", "C -0.007 2.212 -2.212", "C -0.007 -2.212 2.212", "C 0.007 -2.212 -2.212", "C 2.212 0.007 2.212", "C 2.212 -0.007 -2.212", "C 2.212 2.212 0.007", "C 2.212 -2.212 -0.007", "C -2.212 -0.007 2.212", "C -2.212 0.007 -2.212", "C -2.212 2.212 -0.007", "C -2.212 -2.212 0.007", "Si 1.093 -3.280 -1.093", "Si 1.093 -1.093 -3.280", "Si -1.093 1.093 -3.280", "Si -1.093 3.280 -1.093", "Si -1.093 -3.280 1.093", "Si -1.093 -1.093 3.280", "Si 1.093 1.093 3.280", "Si 1.093 3.280 1.093", "Si 3.280 1.093 1.093", "Si 3.280 -1.093 -1.093", "Si -3.280 1.093 -1.093", "Si -3.280 -1.093 1.093"]}, "lattice_strain": {"method": "r²SCAN in VASP 6.6.1 (our patched build): the doped cell's stress, less the undoped cell's and corrected for the plane waves' cutoff and the forces left on its atoms, over the host's stiffness. This is the strain that would free the cell, to first order, averaged over the dopant's orientations. It includes the free carriers' own effect. The bands below are at the undoped lattice, and the gap's further change is the undoped host's under this strain, in r²SCAN.", "known_error": "Against measured lattices, for 17 dopants in Si, Ge, diamond, GaAs, GaSb and two oxides, the median error in the strain over the dopants' density was 0.25 Å³, or 9%, with every sign right, which passed our check. In those oxides, Nb's in SrTiO₃ was 1% too large, and Sn's in In₂O₃ 37% too small. It has no layered host.", "mean_linear_strain_percent": 0.674, "linear_strain_over_the_dopants'_density_ang3": 4.46, "gap's_further_change_eV": 0.013}, "bands": {"method": "Each method is a self-consistent run in VASP 6.6.1 (our patched build) on the structure above, with a Gaussian smearing of 0.08 eV and no spin–orbit coupling. Our own script unfolds its orbitals by projecting them on the host's Bloch states. A doped cell's band edge is where most of the weight of the host's edge state has gone, so the dopant's own states may lie in the gap beyond it. Where the dopant splits degenerate states, an edge or valley is the mean of those that fold onto one k-point of the cell. Changes are from the same cell with no dopant, and an edge's own shift is against the mean potential at the cores of the host's atoms beyond the dopant's neighbours. A share on an atom is that of the weight within all the atoms' spheres. Carriers count as free where over half of their orbital (or 35%, if that gives a whole number of them) lies on the host's few states nearest the edge, or nearly all on its nearest dozen, and the edge itself holds some. Two filled orbitals that share one such state evenly count as one. The plane waves reach 430 eV, with the PAW files C_GW, Se_GW and Si_GW. The undoped host's Fermi surface for that many carriers comes from fine k-meshes of its primitive cell, in the same method, at 0 K, and gives the rigid bands' values. The unfolded band's shift and slope at 2 pairs of k-points then give the values with the dopant, and those with the same carriers in a uniform background in its place. Those points lie away from the array's Bragg planes, on HSE06's surface for the nearest of 0.5, 1, 2 or 3 carriers in the cell. An ordered array also slows an orbital just by mixing in the host's states that it folds nearby, as a random alloy wouldn't. So the slope is divided by that which the same mixture of up to 14 of the nearest would have in the rigid bands. The Fermi level and the edges keep the array's repulsion between those states, except among nearly level ones, whose mean is taken. The optical mass is ne²/ε₀ωp², with ωp unscreened, so a measured plasma edge lies lower by about √ε∞. It has no enhancement by phonons. None of these functionals has the carriers' dynamical screening, which narrows a real doped crystal's gap, and only the hybrid has part of their exchange. The array folds host states near the conduction edge onto each other, and the dopant's self-consistent potential mixes them. The scattering potential is the root-mean-square matrix element between those that first become nearly level, about 0.00 eV from the edge and 1.44 Å⁻¹ apart, times the cell's volume. Where a second band is nearly level at the same wavevector, the mean includes the element with it too, which may be zero by symmetry. In the Born approximation the rate of scattering between them goes as its square. It isn't a mobility, and says nothing of scattering between other states. It's left out where the dopant mixes them strongly with further levels.", "known_error": "The masses missed our check against measured plasma energies: for 10 pairs of host and dopant, HSE06's median error was 32%, and the meta-GGAs' 19 to 34%. In HSE06, Mo in In₂O₃ got no mass, and counts as a miss. P in Ge was within 1%, Sn in In₂O₃ about 10% too light, C in GaAs 45% too heavy, and Nb in SrTiO₃ 65% too light. Two labs' masses for Al in ZnO themselves differ by a factor of 1.8. The rise of the absorption edge, or of the Fermi level over the valence edge, missed our check: for 10 donors in oxides and GaN, HSE06's was always above the measured one, by a median of 0.24 eV, or 82%, and the meta-GGAs' by 0.23 to 0.29 eV. It had the right order in 39 of the 41 pairs of one lab's samples that differ by over 0.05 eV. The gap's narrowing by carriers missed our check: for Si in β-Ga₂O₃ and Zn in GaAs, HSE06 gave only about 12% of that inferred from measurements, and the meta-GGAs about 5%. In our tests on F in ZnO and Al in Si, a cutoff of 620 eV with finer grids moved the meta-GGAs' change of gap, Fermi level and mass by at most 1%. For Al in 54 atoms of Si, a finer k-mesh moved HSE06's by 3%, 1% and under 1%. The array's shape matters. For 147 dopants in two shapes of cell, scaled to one concentration, r²SCAN's change of gap differed by a median of 0.012 eV (28% of it), and for one in ten by over 0.04 eV, or more than its own size. Between two shapes of cell, for 120 donors and acceptors in r²SCAN, the dopant's effect on the Fermi level differed by a median of 0.006 eV (2% of its depth), and for one in ten by over 0.04 eV (9%). Its effect on the mass differed by under 4% of the mass for nine in ten.", "HSE06, a screened hybrid": {"k_mesh": "2×2×2, shifted off Γ", "spin": "It was run without spin.", "outcome": "Each dopant gives 2 free electrons to the host's conduction band, or 3.0×10²¹ cm⁻³.", "undoped_gap_eV": 2.223, "gap_change_eV": -0.173, "conduction_edge": {"shift_eV": -0.255, "weight_kept_percent": 99, "on_the_dopant_percent": 2.8, "split_between": [{"shift_eV": -0.799, "weight_percent": 32}, {"shift_eV": 0.011, "weight_percent": 66}]}, "valence_edge": {"shift_eV": -0.082, "weight_kept_percent": 99, "on_the_dopant_percent": 3.2}, "free_electrons": {"undoped_in_a_uniform_background": {"gap_change_eV": -0.103, "optical_mass_in_electron_masses": 0.393, "unscreened_plasma_energy_eV": 3.26}, "undoped_with_rigid_bands": {"optical_mass_in_electron_masses": 0.402, "unscreened_plasma_energy_eV": 3.22, "states_at_the_fermi_level_per_eV_cm3": 5.4e+21}}, "band_at_the_fermi_surface": {"slope_over_the_undoped_band's": 1.05, "at_each_pair_of_k_points": [1.05, 1.05], "with_only_the_seven_nearest_put_down_to_the_array": 1.05, "with_the_array's_own_slowing": 0.98, "weight_kept_percent": 60, "on_the_dopant_percent": 4.3, "mostly_in_its_shell": "s", "on_the_replaced_atom_when_undoped_percent": 0.9}, "scattering_potential_for_electrons_eV_ang3": 180.0, "notes": ["It's given no Fermi level with the dopant, for the reason in another method's note.", "The mass with the dopant is rough, and may change much with the cell, since the band keeps only 60% of its weight at the sampled k-points."]}, "r²SCAN, a meta-GGA": {"k_mesh": "6×6×6, shifted off Γ", "spin": "It was run without spin.", "outcome": "Each dopant gives 2 free electrons to the host's conduction band, or 3.0×10²¹ cm⁻³.", "undoped_gap_eV": 1.72, "gap_change_eV": -0.106, "conduction_edge": {"shift_eV": -0.19, "weight_kept_percent": 99, "on_the_dopant_percent": 2.7, "split_between": [{"shift_eV": -0.65, "weight_percent": 32}, {"shift_eV": 0.033, "weight_percent": 66}]}, "valence_edge": {"shift_eV": -0.085, "weight_kept_percent": 99, "on_the_dopant_percent": 3.0}, "free_electrons": {"undoped_in_a_uniform_background": {"gap_change_eV": -0.027, "optical_mass_in_electron_masses": 0.411, "unscreened_plasma_energy_eV": 3.18}, "undoped_with_rigid_bands": {"optical_mass_in_electron_masses": 0.412, "unscreened_plasma_energy_eV": 3.18, "states_at_the_fermi_level_per_eV_cm3": 5.6e+21}, "rigid_bands'_change_with_spin_orbit_coupling": {"fermi_level's_depth_eV": 0.0, "optical_mass_percent": 0}}, "band_at_the_fermi_surface": {"slope_over_the_undoped_band's": 1.0, "at_each_pair_of_k_points": [1.0, 1.0], "with_only_the_seven_nearest_put_down_to_the_array": 1.0, "with_the_array's_own_slowing": 0.94, "weight_kept_percent": 61, "on_the_dopant_percent": 4.1, "mostly_in_its_shell": "s", "on_the_replaced_atom_when_undoped_percent": 0.9}, "scattering_potential_for_electrons_eV_ang3": 150.0, "notes": ["The dopant's effect on the Fermi level's depth is uncertain. Against the uniform background it's -0.23 eV by the sampled k-points, but -0.08 eV by the two cells' own k-meshes, of a depth of 0.73 eV.", "The mass with the dopant is rough, and may change much with the cell, since the band keeps only 61% of its weight at the sampled k-points."]}, "TASK, a meta-GGA made for band gaps": {"k_mesh": "6×6×6, shifted off Γ", "spin": "It was run without spin.", "outcome": "Each dopant gives 2 free electrons to the host's conduction band, or 3.0×10²¹ cm⁻³.", "undoped_gap_eV": 1.99, "gap_change_eV": -0.161, "conduction_edge": {"shift_eV": -0.249, "weight_kept_percent": 99, "on_the_dopant_percent": 2.8, "split_between": [{"shift_eV": -0.777, "weight_percent": 32}, {"shift_eV": 0.008, "weight_percent": 66}]}, "valence_edge": {"shift_eV": -0.088, "weight_kept_percent": 99, "on_the_dopant_percent": 3.0}, "free_electrons": {"undoped_in_a_uniform_background": {"gap_change_eV": -0.087, "optical_mass_in_electron_masses": 0.381, "unscreened_plasma_energy_eV": 3.31}, "undoped_with_rigid_bands": {"optical_mass_in_electron_masses": 0.385, "unscreened_plasma_energy_eV": 3.29, "states_at_the_fermi_level_per_eV_cm3": 5.2e+21}}, "band_at_the_fermi_surface": {"slope_over_the_undoped_band's": 1.01, "at_each_pair_of_k_points": [1.01, 1.01], "with_only_the_seven_nearest_put_down_to_the_array": 1.01, "with_the_array's_own_slowing": 0.95, "weight_kept_percent": 59, "on_the_dopant_percent": 4.0, "mostly_in_its_shell": "s", "on_the_replaced_atom_when_undoped_percent": 0.9}, "scattering_potential_for_electrons_eV_ang3": 170.0, "notes": ["The dopant's effect on the Fermi level's depth is uncertain. Against the uniform background it's -0.28 eV by the sampled k-points, but -0.09 eV by the two cells' own k-meshes, of a depth of 0.77 eV.", "The mass with the dopant is rough, and may change much with the cell, since the band keeps only 59% of its weight at the sampled k-points."]}, "LAK, a meta-GGA made for gaps and bonding": {"k_mesh": "6×6×6, shifted off Γ", "spin": "It was run without spin.", "outcome": "Each dopant gives 2 free electrons to the host's conduction band, or 3.0×10²¹ cm⁻³.", "undoped_gap_eV": 2.134, "gap_change_eV": -0.191, "conduction_edge": {"shift_eV": -0.268, "weight_kept_percent": 98, "on_the_dopant_percent": 2.8, "split_between": [{"shift_eV": -0.817, "weight_percent": 32}, {"shift_eV": -0.003, "weight_percent": 66}]}, "valence_edge": {"shift_eV": -0.077, "weight_kept_percent": 99, "on_the_dopant_percent": 3.0}, "free_electrons": {"undoped_in_a_uniform_background": {"gap_change_eV": -0.103, "optical_mass_in_electron_masses": 0.413, "unscreened_plasma_energy_eV": 3.18}, "undoped_with_rigid_bands": {"optical_mass_in_electron_masses": 0.418, "unscreened_plasma_energy_eV": 3.16, "states_at_the_fermi_level_per_eV_cm3": 5.6e+21}}, "band_at_the_fermi_surface": {"slope_over_the_undoped_band's": 1.02, "at_each_pair_of_k_points": [1.01, 1.02], "with_only_the_seven_nearest_put_down_to_the_array": 1.01, "with_the_array's_own_slowing": 0.94, "weight_kept_percent": 55, "on_the_dopant_percent": 4.2, "mostly_in_its_shell": "s", "on_the_replaced_atom_when_undoped_percent": 0.9}, "scattering_potential_for_electrons_eV_ang3": 180.0, "notes": ["It's given no Fermi level with the dopant, since the sampled k-points put it 0.65 eV into the band, but the cell's own k-mesh 0.86 eV.", "The mass with the dopant is rough, and may change much with the cell, since the band keeps only 55% of its weight at the sampled k-points."]}}, "run_times": ["PBEsol relaxation of a doped cell in VASP, 6 runs (64 atoms): 135 to 425 s each on 8 vCPUs (AMD EPYC, Intel Xeon).", "r²SCAN relaxation of a doped cell in VASP, 4 runs (64 atoms): 390 to 1,196 s each on 16 vCPUs (AMD EPYC, Intel Xeon).", "r²SCAN bands of the doped cell in VASP, 2 runs (64 atoms): 395 to 449 s each on 16 vCPUs (AMD EPYC, Intel Xeon).", "r²SCAN stress of the doped cell in VASP, 2 runs (64 atoms): 756 to 819 s each on 8 vCPUs (AMD EPYC).", "r²SCAN stress of the undoped cell in VASP (64 atoms): 583 s on 8 vCPUs (AMD EPYC).", "r²SCAN bands of the undoped cell in VASP (64 atoms): 491 s on 16 vCPUs (AMD EPYC).", "r²SCAN bands of the undoped cell with carriers in a uniform background in VASP (64 atoms): 293 s on 16 vCPUs (AMD EPYC).", "TASK bands of the doped cell in VASP (64 atoms): 358 s on 16 vCPUs (Intel Xeon).", "TASK bands of the undoped cell in VASP (64 atoms): 379 s on 16 vCPUs (AMD EPYC).", "TASK bands of the undoped cell with carriers in a uniform background in VASP (64 atoms): 262 s on 16 vCPUs (AMD EPYC).", "LAK bands of the doped cell in VASP (64 atoms): 332 s on 16 vCPUs (Intel Xeon).", "LAK bands of the undoped cell in VASP (64 atoms): 251 s on 16 vCPUs (AMD EPYC).", "LAK bands of the undoped cell with carriers in a uniform background in VASP (64 atoms): 448 s on 16 vCPUs (AMD EPYC).", "HSE06 bands of the doped cell in VASP (64 atoms): 548 s on 32 vCPUs (Intel Xeon).", "HSE06 bands of the undoped cell in VASP (64 atoms): 519 s on 32 vCPUs (Intel Xeon).", "HSE06 bands of the undoped cell with carriers in a uniform background in VASP (64 atoms): 746 s on 32 vCPUs (AMD EPYC)."]}